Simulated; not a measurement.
{"material": "amorphous MgTiO₃ on GaN", "family": "amorphous insulators on GaN and silicon carbide", "design": {"channel": "GaN", "host": "Mg", "guest": "Ti", "share": 0.5, "nitrogen": 0}, "what": "one cell of amorphous MgTiO₃", "formula": "Mg23Ti23O69", "method": "Quenched from the melt with the learned potential PET-MAD, which also gave the vibrations, and relaxed with its cell in r²SCAN (our DFT code). The gap with vibrations is from one snapshot, so its difference from the gap at rest is noisy. A gap is at Γ. It passes over one filled level for every 20 anions, and up to as many empty ones that are spread over fewer than ten atoms. The optical permittivity is from r²SCAN in VASP.", "check_against_measurements": {"summary": "Barriers for holes were compared with 18 photoemission values from three groups, mostly of simple oxides on GaN. A change of insulator within one group's values was 0.63 eV off, against 1.03 eV for predicting no change, but among the metal oxides alone it was hardly better than predicting no change. Barriers for electrons failed the same check (1.6 eV off, no better than no change), and oxynitrides, the interface's own dipole and the other properties are unchecked.", "properties": {"barrier for holes": {"bar": "missed, with an error in a change of 0.63 eV, where 0.5 was allowed and predicting no change gives 1.03", "least_change_taken_as_resolved": "0.65 eV"}}, "failed": {"barrier for electrons": "an error in a change of 1.63 eV, against a bar of 0.50 and 1.60 for predicting no change"}}, "known_limit": "Against 12 measured cases on GaN and SiC, ten of this method's conduction edges were within about 0.8 eV, as often high as low. MgO's was about 3 eV too low, and that of an oxide of Al and Ti 1.5 eV too high. So a change in the barrier for electrons between insulators was no better than predicting none.", "caveats": ["By our own rule, a cell is partly crystallised if its cations' strongest Bragg peak is over half a perfect crystal's. Glassy ones have 0.15 to 0.4 of it, and some lie between.", "The hybrid's gaps of these glasses can miss those of real films by about 2 eV either way. Silica's is 9.9 eV against a measured 8.9 (Afanas'ev and Stesmans, 2000), and MgO's barriers on GaN are 2.3 eV for holes and 0.1 for electrons, against a measured 1.2 and 2.8 (Supardan and colleagues, 2019)."], "quench_ps": 15.0, "partly_crystallised": false, "density_g_cm3": 3.506, "optical_permittivity_zz": 4.2, "gap_ev": {"r2scan": 3.41, "hse06": 4.656, "dielectric_dependent_pbe0": 5.309, "dielectric_dependent_pbe0_with_vibrations": 5.129}, "cations": {"Mg": {"anions_around": 5.348, "median_bond_angstrom": 2.061}, "Ti": {"anions_around": 5.609, "median_bond_angstrom": 1.936}}, "largest_force_left_ev_angstrom": 0.049, "structure_from_learned_potential": {"lattice_angstrom": [[10.971, 0.0, 0.0], [0.0, 10.971, 0.0], [0.0, 0.0, 10.971]], "sites_fractional": [["O", 0.883, 0.7784, 0.8692], ["Mg", 0.9744, 0.2632, 0.4654], ["O", 0.7858, 0.5754, 0.6653], ["O", 0.8614, 0.3719, 0.5582], ["Mg", 0.1846, 0.6397, 0.312], ["O", 0.5047, 0.2119, 0.7755], ["Ti", 0.1049, 0.9417, 0.2513], ["Ti", 0.4292, 0.6079, 0.8346], ["Ti", 0.7253, 0.6682, 0.5335], ["O", 0.3939, 0.4516, 0.4997], ["O", 0.4651, 0.2884, 0.3311], ["Mg", 0.0937, 0.3714, 0.2598], ["O", 0.4591, 0.0838, 0.1789], ["Ti", 0.8779, 0.1748, 0.9006], ["O", 0.7887, 0.1576, 0.4654], ["Ti", 0.6004, 0.3102, 0.8774], ["Mg", 0.6131, 0.0969, 0.083], ["Ti", 0.2637, 0.3456, 0.4416], ["O", 0.5333, 0.0735, 0.4458], ["Ti", 0.9761, 0.6493, 0.867], ["O", 0.5987, 0.278, 0.5451], ["O", 0.4147, 0.7912, 0.5687], ["O", 0.0239, 0.9592, 0.1069], ["O", 0.6017, 0.6097, 0.4411], ["O", 0.3469, 0.5684, 0.9655], ["Ti", 0.7462, 0.2304, 0.61], ["O", 0.6128, 0.6269, 0.9203], ["O", 0.6989, 0.9337, 0.0874], ["Ti", 0.5767, 0.0477, 0.813], ["O", 0.7031, 0.0751, 0.6715], ["O", 0.0621, 0.3678, 0.7135], ["Ti", 0.4472, 0.7274, 0.2192], ["O", 0.7137, 0.3763, 0.7672], ["O", 0.0117, 0.5928, 0.6891], ["O", 0.7014, 0.8267, 0.5893], ["O", 0.9973, 0.6178, 0.0401], ["O", 0.0762, 0.7924, 0.3144], ["Mg", 0.0059, 0.556, 0.4821], ["Ti", 0.3531, 0.9889, 0.0676], ["O", 0.9272, 0.2795, 0.2857], ["O", 0.2568, 0.4636, 0.2849], ["Mg", 0.9288, 0.8476, 0.4233], ["Mg", 0.3517, 0.2231, 0.2028], ["O", 0.0101, 0.0209, 0.3639], ["Mg", 0.1009, 0.0271, 0.9493], ["Mg", 0.4556, 0.1474, 0.6017], ["Ti", 0.9211, 0.6223, 0.1863], ["O", 0.8145, 0.4946, 0.144], ["O", 0.0633, 0.1594, 0.5794], ["O", 0.5622, 0.6359, 0.6842], ["O", 0.9592, 0.9172, 0.5986], ["Mg", 0.5274, 0.4623, 0.363], ["O", 0.2955, 0.2502, 0.5952], ["O", 0.8839, 0.5, 0.8699], ["Ti", 0.273, 0.8016, 0.4959], ["Mg", 0.3072, 0.919, 0.7786], ["O", 0.067, 0.2022, 0.8947], ["O", 0.7081, 0.1658, 0.2264], ["O", 0.3146, 0.5684, 0.7073], ["O", 0.6905, 0.1568, 0.9157], ["Mg", 0.3765, 0.3852, 0.6917], ["Mg", 0.8751, 0.8859, 0.0269], ["O", 0.173, 0.0473, 0.7413], ["Mg", 0.4165, 0.992, 0.3335], ["Mg", 0.2666, 0.7402, 0.9888], ["O", 0.3466, 0.7161, 0.3624], ["O", 0.4186, 0.7742, 0.8354], ["O", 0.1054, 0.3945, 0.4617], ["O", 0.4876, 0.0203, 0.9566], ["Ti", 0.9063, 0.4196, 0.713], ["O", 0.023, 0.5468, 0.2928], ["Ti", 0.6041, 0.2199, 0.3754], ["O", 0.6851, 0.3754, 0.3198], ["Ti", 0.1516, 0.2255, 0.7226], ["Mg", 0.5754, 0.8133, 0.9706], ["O", 0.2433, 0.1317, 0.0522], ["Ti", 0.7893, 0.3209, 0.201], ["O", 0.222, 0.2351, 0.3249], ["O", 0.8669, 0.2708, 0.0402], ["O", 0.8665, 0.6757, 0.448], ["Mg", 0.6309, 0.5374, 0.0864], ["O", 0.244, 0.9173, 0.951], ["Mg", 0.6855, 0.9856, 0.5032], ["Mg", 0.8214, 0.9082, 0.7392], ["O", 0.1953, 0.824, 0.6608], ["Mg", 0.4458, 0.6161, 0.5394], ["O", 0.9071, 0.0137, 0.8933], ["Mg", 0.5425, 0.8226, 0.692], ["O", 0.2661, 0.6634, 0.1522], ["O", 0.2734, 0.9507, 0.2216], ["O", 0.6533, 0.8945, 0.8255], ["O", 0.6172, 0.7058, 0.1555], ["Ti", 0.1689, 0.6572, 0.6875], ["O", 0.4749, 0.5426, 0.2004], ["O", 0.1134, 0.3842, 0.0751], ["Ti", 0.6651, 0.5451, 0.78], ["O", 0.4242, 0.8215, 0.0795], ["O", 0.5075, 0.449, 0.8059], ["O", 0.6184, 0.3633, 0.0314], ["O", 0.3485, 0.3436, 0.0699], ["Ti", 0.6909, 0.8435, 0.2257], ["O", 0.7735, 0.9262, 0.3543], ["O", 0.8739, 0.238, 0.7479], ["Mg", 0.8546, 0.0868, 0.3095], ["O", 0.2675, 0.3065, 0.8253], ["O", 0.4587, 0.9932, 0.702], ["Mg", 0.9503, 0.4293, 0.0178], ["O", 0.8477, 0.7704, 0.1803], ["O", 0.2352, 0.9625, 0.4717], ["O", 0.1673, 0.6534, 0.5085], ["Ti", 0.3248, 0.5003, 0.1365], ["O", 0.5324, 0.8564, 0.2989], ["Ti", 0.2105, 0.2819, 0.9829], ["Ti", 0.102, 0.9981, 0.5894], ["O", 0.1412, 0.6908, 0.8565]]}, "structure_after_r2scan": {"lattice_angstrom": [[10.678, 0.081, -0.048], [0.081, 11.317, 0.006], [-0.048, 0.006, 10.834]], "sites_fractional": [["O", 0.8847, 0.7835, 0.8732], ["Mg", 0.9812, 0.2632, 0.4517], ["O", 0.7813, 0.5497, 0.6476], ["O", 0.8557, 0.3512, 0.5546], ["Mg", 0.1865, 0.6422, 0.3118], ["O", 0.5047, 0.2065, 0.7753], ["Ti", 0.1141, 0.9542, 0.2792], ["Ti", 0.4358, 0.6125, 0.8325], ["Ti", 0.7173, 0.6627, 0.5358], ["O", 0.3928, 0.4541, 0.5011], ["O", 0.455, 0.2862, 0.3389], ["Mg", 0.0905, 0.3811, 0.2523], ["O", 0.4609, 0.0819, 0.1851], ["Ti", 0.8696, 0.1695, 0.9021], ["O", 0.7847, 0.1466, 0.4555], ["Ti", 0.5927, 0.309, 0.8782], ["Mg", 0.6143, 0.086, 0.0833], ["Ti", 0.2637, 0.3492, 0.4383], ["O", 0.5339, 0.0701, 0.4457], ["Ti", 0.974, 0.6531, 0.8625], ["O", 0.5977, 0.2673, 0.5438], ["O", 0.4125, 0.7915, 0.5674], ["O", 0.0093, 0.98, 0.1439], ["O", 0.5963, 0.6068, 0.4368], ["O", 0.3542, 0.5708, 0.9648], ["Ti", 0.7507, 0.2171, 0.6019], ["O", 0.6153, 0.6241, 0.9197], ["O", 0.6993, 0.9262, 0.09], ["Ti", 0.579, 0.0446, 0.8081], ["O", 0.7098, 0.0644, 0.6732], ["O", 0.0566, 0.3725, 0.7224], ["Ti", 0.4495, 0.7239, 0.2199], ["O", 0.7145, 0.3678, 0.7751], ["O", 0.0108, 0.6095, 0.6872], ["O", 0.7036, 0.8218, 0.5869], ["O", 0.9931, 0.6085, 0.0344], ["O", 0.0896, 0.8105, 0.3477], ["Mg", 0.009, 0.5589, 0.4866], ["Ti", 0.3557, 0.9901, 0.0662], ["O", 0.9281, 0.2845, 0.276], ["O", 0.2551, 0.4686, 0.2814], ["Mg", 0.9243, 0.8341, 0.4411], ["Mg", 0.3486, 0.2201, 0.203], ["O", 0.0246, 0.0472, 0.3894], ["Mg", 0.0969, 0.0392, 0.9824], ["Mg", 0.4475, 0.147, 0.6009], ["Ti", 0.9125, 0.6156, 0.1798], ["O", 0.8094, 0.4882, 0.1405], ["O", 0.0516, 0.1723, 0.586], ["O", 0.5683, 0.6377, 0.6852], ["O", 0.9566, 0.9293, 0.599], ["Mg", 0.526, 0.456, 0.3665], ["O", 0.2938, 0.2575, 0.5909], ["O", 0.8659, 0.5118, 0.8586], ["Ti", 0.2666, 0.8067, 0.4925], ["Mg", 0.3004, 0.9221, 0.7753], ["O", 0.0766, 0.1947, 0.8903], ["O", 0.7112, 0.1617, 0.2197], ["O", 0.3177, 0.5731, 0.7053], ["O", 0.6891, 0.1527, 0.9201], ["Mg", 0.3712, 0.3934, 0.6873], ["Mg", 0.8807, 0.887, 0.0347], ["O", 0.1904, 0.0569, 0.7162], ["Mg", 0.4189, 0.9857, 0.337], ["Mg", 0.2717, 0.7469, 0.9869], ["O", 0.3499, 0.7146, 0.3621], ["O", 0.4145, 0.7749, 0.8355], ["O", 0.1015, 0.4009, 0.461], ["O", 0.485, 0.0214, 0.9562], ["Ti", 0.8959, 0.4033, 0.7113], ["O", 0.0228, 0.5573, 0.2905], ["Ti", 0.6006, 0.2111, 0.3721], ["O", 0.6795, 0.3643, 0.3173], ["Ti", 0.1511, 0.2219, 0.7254], ["Mg", 0.5818, 0.8077, 0.9726], ["O", 0.2455, 0.1355, 0.0592], ["Ti", 0.782, 0.3163, 0.1934], ["O", 0.2101, 0.2453, 0.3191], ["O", 0.8709, 0.2735, 0.0302], ["O", 0.8635, 0.6716, 0.4507], ["Mg", 0.6288, 0.5343, 0.085], ["O", 0.2352, 0.9243, 0.9532], ["Mg", 0.6901, 0.9803, 0.5021], ["Mg", 0.8255, 0.9105, 0.7432], ["O", 0.189, 0.8284, 0.6542], ["Mg", 0.4368, 0.6182, 0.5377], ["O", 0.915, 0.0137, 0.9088], ["Mg", 0.5434, 0.8211, 0.6921], ["O", 0.2669, 0.6648, 0.1495], ["O", 0.2747, 0.9489, 0.2212], ["O", 0.6533, 0.8936, 0.8286], ["O", 0.6247, 0.7012, 0.1574], ["Ti", 0.1704, 0.667, 0.6873], ["O", 0.4779, 0.5413, 0.2011], ["O", 0.1083, 0.386, 0.065], ["Ti", 0.6743, 0.535, 0.7821], ["O", 0.4263, 0.8232, 0.0804], ["O", 0.51, 0.4494, 0.803], ["O", 0.6222, 0.3607, 0.0341], ["O", 0.3505, 0.3452, 0.073], ["Ti", 0.6971, 0.8376, 0.2293], ["O", 0.7856, 0.9231, 0.3529], ["O", 0.8732, 0.2287, 0.7473], ["Mg", 0.8643, 0.0785, 0.2982], ["O", 0.27, 0.3102, 0.8245], ["O", 0.4584, 0.992, 0.6993], ["Mg", 0.9402, 0.4323, 0.0054], ["O", 0.8608, 0.7682, 0.1797], ["O", 0.2456, 0.9686, 0.4629], ["O", 0.1731, 0.6524, 0.5083], ["Ti", 0.3259, 0.5018, 0.1323], ["O", 0.5374, 0.8519, 0.3013], ["Ti", 0.2119, 0.2837, 0.9816], ["Ti", 0.0953, 0.0161, 0.5695], ["O", 0.1423, 0.6961, 0.8593]]}, "run_times": ["r²SCAN and HSE06 on the channel's crystal in our DFT code (4 atoms): 11 s on 16 vCPUs (Intel Xeon).", "melt, quench and vibrations of the glass with PET-MAD, 6 runs (115 atoms): 2,374 to 3,459 s each on 4 vCPUs (AMD EPYC).", "r²SCAN relaxation of the glass in our DFT code, 6 runs (115 atoms): 113 to 442 s each on 16 vCPUs (AMD EPYC, Intel Xeon).", "levels of the glass in our DFT code, once with HSE06 and twice with dielectric-dependent PBE0, 6 runs (115 atoms): 313 to 863 s each on 16 vCPUs (AMD EPYC, Intel Xeon).", "melt and quench of the insulator on the channel with PET-MAD, 10 runs (297 atoms): 1,488 to 5,029 s each on 16 vCPUs (AMD EPYC, Intel Xeon).", "r²SCAN relaxation of the stack in our DFT code, 10 runs (387 atoms): 340 to 1,315 s each on 16 vCPUs (AMD EPYC, Intel Xeon)."]}